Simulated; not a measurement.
{"formula": "MgTcCl6", "space_group": "C2/m", "property": "relaxed structure and formation energy", "method": {"name": "r²SCAN+rVV10", "program": "dft", "known_error": "On layered crystals in our tests, it missed measured formation enthalpies by 0.08 eV per atom and volumes by 1.9% on average. Its competing phases and elements may have used any of our builds. Put on one zero, their energies agreed within 0.13 meV per atom in nine of ten, but about one magnetic run in fifty ended in another state."}, "notes": ["The hull is built from a list of measured and predicted phases of these elements, in the same method. Most of those were relaxed by a learned potential and then loosely by DFT, which in a few left the potential's cell as it was.", "In our tests the cohesive energies of 22 transition metals missed by 0.4 eV per atom on average, and a compound carries its elements' errors in proportion.", "The density takes Tc's mass number as 98.", "A label such as Cl1 counts that element's sites, in the structure's order.", "The formation energy is relative to hcp Mg, hcp Tc and Cl₂ molecules.", "Our list of phases has no other structure of this formula, so none was compared.", "Technetium has no stable isotope, so this crystal is radioactive.", "Its gap is called direct or indirect in the zone of the magnetic cell, which is twice as large as the crystal's primitive cell and folds its bands.", "Without a U, the gap in r²SCAN+rVV10 of a compound with moments on an open d shell can be several times too narrow.", "r²SCAN+rVV10 can choose the wrong magnetic order, or give one to a crystal that really has none."], "values": {"formation_energy_eV_per_atom": -1.449, "energy_above_hull_meV_per_atom": 37, "cohesive_energy_eV_per_atom": 3.49, "band_gap_eV": 1.45, "gap_is_direct": false, "least_direct_gap_eV": 1.55, "density_g_per_cm3": 3.0, "volume_Å3_per_atom": 23.21, "magnetic_order": "antiferromagnetic", "kind_of_order_is_decided_in_this_method": true, "net_moment_μB_per_formula_unit": 0.0, "dimensions_of_bonding": 2, "is_polar": false, "nearest_neighbours_Å": {"Tc–Cl": 2.34, "Mg–Cl": 2.46}, "neighbours": {"Mg": "6 Cl (4 at 2.46 and 2 at 2.58 Å) [MgCl₆ octahedron, angles 85 to 95°]", "Tc": "6 Cl (2 at 2.34 and 4 at 2.37 Å) [TcCl₆ octahedron]", "Cl1": "1 Tc at 2.34 Å and 1 Mg at 2.58 Å", "Cl2": "1 Tc at 2.37 Å and 1 Mg at 2.46 Å"}, "shortest_distances_of_other_pairs_Å": {"Mg–Tc": 3.52}, "lowest_mixture_of_other_formulas": [{"formula": "TcCl4", "space_group": "Pbca", "share_of_atoms": 0.625, "formation_energy_eV_per_atom": -1.039, "structure_is_from": "the Materials Project"}, {"formula": "MgCl2", "space_group": "R-3m", "share_of_atoms": 0.375, "formation_energy_eV_per_atom": -2.229, "structure_is_from": "the Materials Project"}], "energy_above_that_mixture_meV_per_atom": 37}, "structure": {"cell": {"a": 6.049, "b": 10.745, "c": 6.034, "beta": 108.8}, "sites": [["Mg", "2a", 0, 0, 0], ["Tc", "2d", 0, 0.5, 0.5], ["Cl", "4i", 0.2599, 0, 0.7357], ["Cl", "8j", 0.2396, 0.3458, 0.7435]], "relaxed_in": "r²SCAN+rVV10", "before_relaxation": {"source": "a calculated one from the Alexandria database", "space_group": "C2/m", "cell": {"a": 6.141, "b": 12.436, "c": 6.138, "beta": 109.16}, "sites": [["Mg", "2a", 0, 0, 0], ["Tc", "2d", 0, 0.5, 0.5], ["Cl", "4i", 0.2649, 0, 0.7348], ["Cl", "8j", 0.2414, 0.3661, 0.7418]]}}, "notes_on_the_results": {"notes": ["DFT reaches this structure both by itself and after a learned potential has taken the relaxation's first steps. No distortion of lower symmetry was looked for, except any that an order of spins or orbitals brings, so the crystal may be unstable against one.", "Through its 6 Cl, Mg shares edges with 2 Tc, and corners with 2 Tc. Through its 6 Cl, Tc shares edges with 2 Mg, and corners with 2 Mg.", "The strongest bonds, judged by their lengths, form layers, and the shortest contact between those is Cl–Cl at 3.62 Å."]}, "run_times": {"relaxation_and_ground_state": ["The learned potential PET-MAD, first guess at the structure, which DFT may not use (8 atoms): 14 s on 4 vCPUs (AMD EPYC).", "r²SCAN+rVV10 single point, 12 runs: from 7 s (8 atoms, 36 k-points, light settings) to 17 s (8 atoms, 96 k-points, spin-polarised, light settings) on 4 vCPUs (Intel Xeon), summing to 2.6 min.", "r²SCAN+rVV10 single point, 5 runs (16 atoms, spin-polarised, light settings): from 4 s (18 k-points) to 10 s (20 k-points) on 16 vCPUs (Intel Xeon), summing to 34 s.", "r²SCAN+rVV10 relaxation, 5 runs (spin-polarised): from 5 s (8 atoms, 36 k-points, 2 steps) to 40 s (16 atoms, 108 k-points, 4 steps) on 16 vCPUs (Intel Xeon), summing to 94 s.", "r²SCAN+rVV10 single point with band energies, 2 runs (16 atoms, 108 k-points, spin-polarised): 26 s (bands at 77 k-points) and 38 s (bands at 29 k-points) on 16 vCPUs (Intel Xeon).", "Together these used 63 vCPU-minutes."]}}